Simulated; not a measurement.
{"formula": "Rb4AmO4", "space_group": "C2/m", "property": "magnetic ground state among collinear orders", "method": {"name": "r²SCAN+rVV10", "program": "dft", "known_error": "On compounds of Ce, Yb and the actinides in our tests, it told rightly whether a magnet has a net moment or is an antiferromagnet in 29 of 41, and gave moments to 30 of 43 that have no magnetic order."}, "notes": ["The moments are spins alone, and a site's is that within a sphere whose radius is about 0.4 of its atom's shortest bond.", "A label such as O1 counts that element's sites, in the structure's order.", "The values with spin–orbit coupling rest on a further run, with no atom moved and the spins started along c. All the others leave it out.", "Nearly all the compounds of Am from which the hull is built are copies of like elements' compounds, so a missing competing phase is likelier than usual.", "A partly filled 5f shell has several states in r²SCAN, and a calculation can end in one that is up to 0.1 eV per atom above the lowest, with another gap and another ranking of the magnetic orders. In our tests against measurement, r²SCAN bound trivalent americium too weakly, by about 0.8 eV for each Am atom, and tetravalent by 0.4. So it can make americium divalent where it really isn't.", "The moments on americium are the spins alone, without the orbital moment, which opposes the spin and is usually as large or larger. The real moments on americium, and their order, may be quite different, or they may vanish.", "r²SCAN+rVV10 can give a metal moments that are too large, or that the real one lacks, and can choose the wrong order."], "caution": "Some of these results are doubtful; see the notes after them.", "structure": {"cell": {"a": 12.908, "b": 3.624, "c": 11.516, "beta": 110.82}, "sites": [["Rb", "4i", 0.2211, 0, 0.8547], ["Rb", "4i", 0.4268, 0, 0.6954], ["Am", "2a", 0, 0, 0], ["O", "4i", 0.1275, 0, 0.1693], ["O", "4i", 0.4231, 0, 0.0633]], "relaxed_in": "r²SCAN+rVV10", "starting_structure": "a guess, made by putting other elements into another crystal's structure, with its cell estimated from like compounds, by learned potentials and a fit to DFT's volumes"}, "values": {"magnetic_order": "antiferromagnetic", "kind_of_order_is_decided_in_this_method": false, "net_moment_μB_per_formula_unit": 0.0, "site_moments_μB": {"Am": [4.19, -4.19], "O1": [0.13, -0.13], "O2": [0.12, -0.12]}, "with_spin_orbit": {"sizes_of_spin_moments_μB": {"Am": 3.97}}, "without_it_on_the_same_k_points": {"sizes_of_spin_moments_μB": {"Am": 4.19}}, "list_of_orders": [{"order": "the ground state's order (spins opposed in none of the Am–Am pairs at 3.62 Å, all at 6.71 Å and all at 11.04 Å)", "energy_meV_per_magnetic_atom": -2.4}, {"order": "parallel spins", "energy_meV_per_magnetic_atom": 0}, {"order": "spins opposed in none of the Am–Am pairs at 3.62 Å, all at 6.71 Å and none at 11.04 Å", "energy_meV_per_magnetic_atom": 8.2}, {"order": "spins opposed in none of the Am–Am pairs at 3.62 Å, none at 6.71 Å and all at 11.04 Å", "energy_meV_per_magnetic_atom": 12.8}, {"order": "spins opposed in all of the Am–Am pairs at 3.62 Å, half at 6.71 Å and half at 11.04 Å", "energy_meV_per_magnetic_atom": 82}]}, "ground_state": {"method": "r²SCAN+rVV10", "program": "dft", "energy_above_hull_meV_per_atom": 17}, "notes_on_the_results": {"notes": ["By their coarse meshes of k-points, the list's energies can be several meV off.", "Another structure of this formula, one built by analogy with a form of Rb₄CeO₄, in space group C2/m too but 25% smaller in volume, lies 9 meV per atom below the crystal.", "The magnetic order is undecided, since the lowest states are too close to rank with confidence. One of them has a net moment of 4.8 μB per formula unit, and the values are for another. Spins are parallel out to 3.62 Å, and opposed in all of the Am–Am pairs at 6.70 Å and in none at 7.25 Å. The spins form alternating (100) layers, 6.0 Å apart.", "This is the lowest state found from seven collinear starts. The list's distances and energies, per Am, are from rougher runs with fewer k-points, on the structure relaxed from parallel spins. With the two compared states relaxed and with the full k-points, this state lies 2.1 meV per Am below parallel spins. The list leaves out further states, from +26 up.", "r²SCAN puts the filled 5f levels of americium too high and the empty ones too low, which can close a gap. Such salts are usually insulators, so the real crystal may well have a gap."]}}